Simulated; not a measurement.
{"series": "Core levels after adsorption of compounds of Hf on bare β-Si₃N₄(0001)", "what_changes": "the ligands", "about": "These values are gathered from the members' own records, and the series may have further members that aren't given here. A pair of members is compared in the methods that have both. The methods disagree on it if two put it in opposite orders, each by more than any stated margin, and it's otherwise too close to tell if one is within that margin. Signs are counted likewise. A percentage is null where the mean size is within the margin. Agreement between methods doesn't show that they're right.", "quantities": [{"quantity": "Hf 4f7/2 binding energy from the clean face's vacuum level, in eV", "methods_and_checks": ["Plane-wave PAW DFT in VASP 6.6.1, as the difference of total energies with and without a core hole, corrected on a surface for the hole's periodic images. Each functional takes the same structure, which r²SCAN+rVV10 in our DFT code relaxed, mostly from a learned potential's proposal. Each element's binding energies are tied to one measured line, so the functionals' agreement on their size shows little, and it's their changes between members that test them. The runs have a frozen core, and on our test molecules r²SCAN's 2p shifts of Al, Si, P and S were on average 6 to 7% larger than all-electron PySCF's, by up to 0.6 eV, and some metals' were off by as large a share or more. A small shift whose initial- and final-state parts nearly cancel can be off by a larger one. A member with unlike atoms of an element gives the sort that its note names. Unless the quantity names an element, that atom can be of another element from one member to the next, as the one that binds comes first. Outside metals each face has its own zero, its vacuum level, so a change of binding energy between faces includes that of their potentials, and spectra wouldn't show it as it stands. Members can differ in their site and coverage, and their own records have the known errors."], "members": [{"member": "HfCl4", "note": "4f7/2 of Hf in HfCl4, bonded to 4 Cl, and to 3 N of the surface; its own record has a doubt; its sort is unchecked against measurements. Its energy was slow to settle, probably as electrons drifted into a level that the hole pulls down, so every functional's value may include some or all of that transfer.", "r²SCAN": 22.54, "HSE06": 22.55, "PBEsol": 22.14}, {"member": "Hf(NMe2)4", "note": "4f7/2 of Hf in Hf(NMe2)4, bonded to 4 N, and to 3 N of the surface; its own record has a doubt; its sort is unchecked against measurements. Its energy was slow to settle, probably as electrons drifted into a level that the hole pulls down, so every functional's value may include some or all of that transfer.", "r²SCAN": 22.11, "HSE06": 22.12, "PBEsol": 21.74}, {"member": "HfCp(NMe2)3", "note": "4f7/2 of Hf in HfCp(NMe2)3, bonded to 3 N and C, and to 3 N of the surface; its own record has a doubt; its sort is unchecked against measurements. Its energy was slow to settle, probably as electrons drifted into a level that the hole pulls down, so every functional's value may include some or all of that transfer.", "r²SCAN": 22.22, "HSE06": 22.24, "PBEsol": 21.89}, {"member": "Hf(NEtMe)4", "note": "4f7/2 of Hf in Hf(NEtMe)4, bonded to 4 N, and to 3 N of the surface; its own record has a doubt; its sort is unchecked against measurements. Its energy was slow to settle, probably as electrons drifted into a level that the hole pulls down, so every functional's value may include some or all of that transfer.", "r²SCAN": 22.12, "HSE06": 22.15, "PBEsol": 21.75}], "agreement": {"margin": 0.1, "all methods": {"on_each_member's_sign": {"agree": 4, "disagree": 0}, "on_each_pair's_order": {"agree": 4, "disagree": 0, "too_close_to_tell": 2}}, "HSE06 against r²SCAN": {"on_each_member's_sign": {"agree": 4, "disagree": 0}, "on_each_pair's_order": {"agree": 4, "disagree": 0, "too_close_to_tell": 2}, "mean_difference": 0.0175, "mean_absolute_difference_as_percent_of_the_mean_size": 0.1, "mean_absolute_difference_in_changes_between_members_as_percent_of_their_mean_size": 5.0}, "PBEsol against r²SCAN": {"on_each_member's_sign": {"agree": 4, "disagree": 0}, "on_each_pair's_order": {"agree": 4, "disagree": 0, "too_close_to_tell": 2}, "mean_difference": -0.367, "mean_absolute_difference_as_percent_of_the_mean_size": 1.7, "mean_absolute_difference_in_changes_between_members_as_percent_of_their_mean_size": 15.1}}}, {"quantity": "shift of the named atom's line from the free molecule's, in eV", "methods_and_checks": ["Plane-wave PAW DFT in VASP 6.6.1, as the difference of total energies with and without a core hole, corrected on a surface for the hole's periodic images. Each functional takes the same structure, which r²SCAN+rVV10 in our DFT code relaxed, mostly from a learned potential's proposal. Each element's binding energies are tied to one measured line, so the functionals' agreement on their size shows little, and it's their changes between members that test them. The runs have a frozen core, and on our test molecules r²SCAN's 2p shifts of Al, Si, P and S were on average 6 to 7% larger than all-electron PySCF's, by up to 0.6 eV, and some metals' were off by as large a share or more. A small shift whose initial- and final-state parts nearly cancel can be off by a larger one. A member with unlike atoms of an element gives the sort that its note names. Unless the quantity names an element, that atom can be of another element from one member to the next, as the one that binds comes first. Outside metals each face has its own zero, its vacuum level, so a change of binding energy between faces includes that of their potentials, and spectra wouldn't show it as it stands. Members can differ in their site and coverage, and their own records have the known errors."], "members": [{"member": "HfCl4", "note": "4f7/2 of Hf in HfCl4, bonded to 4 Cl, and to 3 N of the surface; counted from free HfCl4's Hf bonded to 4 Cl; its own record has a doubt; its sort is unchecked against measurements. Its energy was slow to settle, probably as electrons drifted into a level that the hole pulls down, so every functional's value may include some or all of that transfer.", "r²SCAN": -1.73, "HSE06": -1.72, "PBEsol": -1.75}, {"member": "Hf(NMe2)4", "note": "4f7/2 of Hf in Hf(NMe2)4, bonded to 4 N, and to 3 N of the surface; counted from free Hf(NMe2)4's Hf bonded to 4 N; its own record has a doubt; its sort is unchecked against measurements. Its energy was slow to settle, probably as electrons drifted into a level that the hole pulls down, so every functional's value may include some or all of that transfer.", "r²SCAN": 1.91, "HSE06": 1.94, "PBEsol": 1.82}, {"member": "HfCp(NMe2)3", "note": "4f7/2 of Hf in HfCp(NMe2)3, bonded to 3 N and C, and to 3 N of the surface; counted from free HfCp(NMe2)3's Hf bonded to 3 N and 5 C; its own record has a doubt; its sort is unchecked against measurements. Its energy was slow to settle, probably as electrons drifted into a level that the hole pulls down, so every functional's value may include some or all of that transfer.", "r²SCAN": 1.78, "HSE06": 1.85, "PBEsol": 1.72}, {"member": "Hf(NEtMe)4", "note": "4f7/2 of Hf in Hf(NEtMe)4, bonded to 4 N, and to 3 N of the surface; counted from free Hf(NEtMe)4's Hf bonded to 4 N; its own record has a doubt; its sort is unchecked against measurements. Its energy was slow to settle, probably as electrons drifted into a level that the hole pulls down, so every functional's value may include some or all of that transfer.", "r²SCAN": 1.99, "HSE06": 2.02, "PBEsol": 1.89}], "agreement": {"margin": 0.1, "all methods": {"on_each_member's_sign": {"agree": 4, "disagree": 0}, "on_each_pair's_order": {"agree": 4, "disagree": 0, "too_close_to_tell": 2}}, "HSE06 against r²SCAN": {"on_each_member's_sign": {"agree": 4, "disagree": 0}, "on_each_pair's_order": {"agree": 4, "disagree": 0, "too_close_to_tell": 2}, "mean_difference": 0.035, "mean_absolute_difference_as_percent_of_the_mean_size": 1.9, "mean_absolute_difference_in_changes_between_members_as_percent_of_their_mean_size": 1.6}, "PBEsol against r²SCAN": {"on_each_member's_sign": {"agree": 4, "disagree": 0}, "on_each_pair's_order": {"agree": 4, "disagree": 0, "too_close_to_tell": 2}, "mean_difference": -0.0675, "mean_absolute_difference_as_percent_of_the_mean_size": 3.6, "mean_absolute_difference_in_changes_between_members_as_percent_of_their_mean_size": 2.4}}}, {"quantity": "shift from the substrate's own line, of a surface atom that the species has changed, in eV", "methods_and_checks": ["Plane-wave PAW DFT in VASP 6.6.1, as the difference of total energies with and without a core hole, corrected on a surface for the hole's periodic images. Each functional takes the same structure, which r²SCAN+rVV10 in our DFT code relaxed, mostly from a learned potential's proposal. Each element's binding energies are tied to one measured line, so the functionals' agreement on their size shows little, and it's their changes between members that test them. The runs have a frozen core, and on our test molecules r²SCAN's 2p shifts of Al, Si, P and S were on average 6 to 7% larger than all-electron PySCF's, by up to 0.6 eV, and some metals' were off by as large a share or more. A small shift whose initial- and final-state parts nearly cancel can be off by a larger one. A member with unlike atoms of an element gives the sort that its note names. Unless the quantity names an element, that atom can be of another element from one member to the next, as the one that binds comes first. Outside metals each face has its own zero, its vacuum level, so a change of binding energy between faces includes that of their potentials, and spectra wouldn't show it as it stands. Members can differ in their site and coverage, and their own records have the known errors."], "members": [{"member": "HfCl4", "note": "2p3/2 of surface Si bonded to 3 N, and to Cl of the species; its own record has a doubt; its sort is unchecked against measurements", "r²SCAN": 0.78, "HSE06": 0.82, "PBEsol": 0.74}, {"member": "Hf(NMe2)4", "note": "2p3/2 of surface Si bonded to 3 N, and to N of the species; its own record has a doubt; its sort is unchecked against measurements", "r²SCAN": 0.26, "HSE06": 0.29, "PBEsol": 0.24}, {"member": "HfCp(NMe2)3", "note": "2p3/2 of surface Si bonded to 3 N, and to N of the species; its own record has a doubt; its sort is unchecked against measurements", "r²SCAN": 0.23, "HSE06": 0.26, "PBEsol": 0.22}, {"member": "Hf(NEtMe)4", "note": "2p3/2 of surface Si bonded to 3 N, and to N of the species; its own record has a doubt; its sort is unchecked against measurements", "r²SCAN": 0.26, "HSE06": 0.3, "PBEsol": 0.25}], "agreement": {"margin": 0.1, "all methods": {"on_each_member's_sign": {"agree": 4, "disagree": 0}, "on_each_pair's_order": {"agree": 3, "disagree": 0, "too_close_to_tell": 3}}, "HSE06 against r²SCAN": {"on_each_member's_sign": {"agree": 4, "disagree": 0}, "on_each_pair's_order": {"agree": 3, "disagree": 0, "too_close_to_tell": 3}, "mean_difference": 0.035, "mean_absolute_difference_as_percent_of_the_mean_size": 9.2, "mean_absolute_difference_in_changes_between_members_as_percent_of_their_mean_size": 2.4}, "PBEsol against r²SCAN": {"on_each_member's_sign": {"agree": 4, "disagree": 0}, "on_each_pair's_order": {"agree": 3, "disagree": 0, "too_close_to_tell": 3}, "mean_difference": -0.02, "mean_absolute_difference_as_percent_of_the_mean_size": 5.2, "mean_absolute_difference_in_changes_between_members_as_percent_of_their_mean_size": 6.1}}}, {"quantity": "N 1s binding energy from the clean face's vacuum level, in eV", "methods_and_checks": ["Plane-wave PAW DFT in VASP 6.6.1, as the difference of total energies with and without a core hole, corrected on a surface for the hole's periodic images. Each functional takes the same structure, which r²SCAN+rVV10 in our DFT code relaxed, mostly from a learned potential's proposal. Each element's binding energies are tied to one measured line, so the functionals' agreement on their size shows little, and it's their changes between members that test them. The runs have a frozen core, and on our test molecules r²SCAN's 2p shifts of Al, Si, P and S were on average 6 to 7% larger than all-electron PySCF's, by up to 0.6 eV, and some metals' were off by as large a share or more. A small shift whose initial- and final-state parts nearly cancel can be off by a larger one. A member with unlike atoms of an element gives the sort that its note names. Unless the quantity names an element, that atom can be of another element from one member to the next, as the one that binds comes first. Outside metals each face has its own zero, its vacuum level, so a change of binding energy between faces includes that of their potentials, and spectra wouldn't show it as it stands. Members can differ in their site and coverage, and their own records have the known errors."], "members": [{"member": "Hf(NMe2)4", "note": "1s of N in Hf(NMe2)4, bonded to 2 C and Hf, and to Si of the surface; its own record has a doubt; its sort is unchecked against measurements", "r²SCAN": 404.65, "HSE06": 404.71, "PBEsol": 404.8}, {"member": "HfCp(NMe2)3", "note": "1s of N in HfCp(NMe2)3, bonded to 2 C and Hf, and to Si of the surface; its own record has a doubt; its sort is unchecked against measurements", "r²SCAN": 404.66, "HSE06": 404.73, "PBEsol": 404.8}, {"member": "Hf(NEtMe)4", "note": "1s of N in Hf(NEtMe)4, bonded to 2 C and Hf, and to Si of the surface; its own record has a doubt; its sort is unchecked against measurements", "r²SCAN": 404.53, "HSE06": 404.6, "PBEsol": 404.68}], "agreement": {"margin": 0.1, "all methods": {"on_each_member's_sign": {"agree": 3, "disagree": 0}, "on_each_pair's_order": {"agree": 2, "disagree": 0, "too_close_to_tell": 1}}, "HSE06 against r²SCAN": {"on_each_member's_sign": {"agree": 3, "disagree": 0}, "on_each_pair's_order": {"agree": 2, "disagree": 0, "too_close_to_tell": 1}, "mean_difference": 0.0667, "mean_absolute_difference_as_percent_of_the_mean_size": 0.0, "mean_absolute_difference_in_changes_between_members_as_percent_of_their_mean_size": null}, "PBEsol against r²SCAN": {"on_each_member's_sign": {"agree": 3, "disagree": 0}, "on_each_pair's_order": {"agree": 2, "disagree": 0, "too_close_to_tell": 1}, "mean_difference": 0.147, "mean_absolute_difference_as_percent_of_the_mean_size": 0.0, "mean_absolute_difference_in_changes_between_members_as_percent_of_their_mean_size": null}}}, {"quantity": "C 1s binding energy from the clean face's vacuum level, in eV", "methods_and_checks": ["Plane-wave PAW DFT in VASP 6.6.1, as the difference of total energies with and without a core hole, corrected on a surface for the hole's periodic images. Each functional takes the same structure, which r²SCAN+rVV10 in our DFT code relaxed, mostly from a learned potential's proposal. Each element's binding energies are tied to one measured line, so the functionals' agreement on their size shows little, and it's their changes between members that test them. The runs have a frozen core, and on our test molecules r²SCAN's 2p shifts of Al, Si, P and S were on average 6 to 7% larger than all-electron PySCF's, by up to 0.6 eV, and some metals' were off by as large a share or more. A small shift whose initial- and final-state parts nearly cancel can be off by a larger one. A member with unlike atoms of an element gives the sort that its note names. Unless the quantity names an element, that atom can be of another element from one member to the next, as the one that binds comes first. Outside metals each face has its own zero, its vacuum level, so a change of binding energy between faces includes that of their potentials, and spectra wouldn't show it as it stands. Members can differ in their site and coverage, and their own records have the known errors."], "members": [{"member": "Hf(NMe2)4", "note": "1s of C in Hf(NMe2)4, bonded to 3 H and N; its own record has a doubt; its sort is unchecked against measurements", "r²SCAN": 291.22, "HSE06": 291.23, "PBEsol": 291.23}, {"member": "HfCp(NMe2)3", "note": "1s of C in HfCp(NMe2)3, bonded to 3 H and N; the mean of 4 at 290.67 and 2 at 291.16 in r²SCAN; its own record has a doubt; its sort is unchecked against measurements", "r²SCAN": 290.83, "HSE06": 290.86, "PBEsol": 290.79}, {"member": "Hf(NEtMe)4", "note": "1s of C in Hf(NEtMe)4, bonded to 3 H and N; the mean of 1 at 290.42 and 3 at 291.16 in r²SCAN; its own record has a doubt; its sort is unchecked against measurements", "r²SCAN": 290.98, "HSE06": 290.99, "PBEsol": 290.94}], "agreement": {"margin": 0.1, "all methods": {"on_each_member's_sign": {"agree": 3, "disagree": 0}, "on_each_pair's_order": {"agree": 3, "disagree": 0}}, "HSE06 against r²SCAN": {"on_each_member's_sign": {"agree": 3, "disagree": 0}, "on_each_pair's_order": {"agree": 3, "disagree": 0}, "mean_difference": 0.0167, "mean_absolute_difference_as_percent_of_the_mean_size": 0.0, "mean_absolute_difference_in_changes_between_members_as_percent_of_their_mean_size": 5.1}, "PBEsol against r²SCAN": {"on_each_member's_sign": {"agree": 3, "disagree": 0}, "on_each_pair's_order": {"agree": 3, "disagree": 0}, "mean_difference": -0.0233, "mean_absolute_difference_as_percent_of_the_mean_size": 0.0, "mean_absolute_difference_in_changes_between_members_as_percent_of_their_mean_size": 12.8}}}]}